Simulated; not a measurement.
{"formula": "Cs3Cr2Br9", "space_group": "P6_3/mmc", "property": "phonon spectrum", "method": {"name": "harmonic phonons by finite displacements in r²SCAN+U+rVV10", "program": "The DFT code for the forces and phonopy 4.13 for the interpolation, with our own scripts for the force constants and sums", "known_error": "In our tests of r²SCAN on magnetic insulators, mostly with a U, the highest optical frequency at Γ, without any longitudinal shift, was typically 1% from the measured one and at worst 35% (17 crystals), and the entropy, which lacks the spins' part, up to 22% too low (4)."}, "notes": ["The force constants are from frozen waves at 6 distinct wavevectors, on a superlattice that is at least 14 Å across.", "Its magnetic state has less symmetry than its space group, as has any distortion that comes with it, which can split modes, and where it makes two kinds of one named point, the softer is listed.", "The LO–TO splitting is from Born charges and ε∞ found by perturbation theory with PBEsol+U, on the crystal as relaxed in PBEsol+U, with a U of 2.8 eV on Cr, so the longitudinal modes and the highest frequency are less sure than the rest.", "The sums over the modes are given whether or not the crystal survives to each temperature, and leave out anharmonicity, thermal expansion and the spins' part.", "An instability between the calculated wavevectors could be missed, as could a weak one to a uniform strain.", "The Debye temperature is that of a Debye spectrum with the same mean frequency, and can lie far from the usual one, which rests on the sound waves.", "The dispersion's lines are in the reciprocal axes of the conventional cell, and run from Γ up to the wave that doubles the primitive cell. A point with * is interpolated, which is least sure for the lowest branches, and can make a real mode imaginary. At ζ = 0 the longitudinal modes have their shift for that direction. The moments make some equivalent directions unlike. Each line is only one of those, and its indices don't say which.", "The remaining notes are on the crystal's structure and ground state.", "In our tests on five chlorides and bromides, the gap in r²SCAN with a U was up to 1.5 eV too narrow.", "r²SCAN+U+rVV10 can choose the wrong magnetic order, or give one to a crystal that really has none."], "values": {"has_imaginary_modes": false, "highest_frequency_cm-1": 293, "optical_frequencies_at_gamma_cm-1": [21, 21, 23, 23, 34, 37, 37, 48, 48, 49, 50, 50, 50, 52, 52, 53, 55, 55, 56, 58, 61, 63, 63, 64, 64, 64, 64, 64, 66, 66, 67, 72, 72, 88, 88, 92, 92, 92, 93, 96, 96, 101, 101, 104, 104, 114, 115, 116, 116, 118, 118, 122, 122, 122, 122, 125, 125, 125, 125, 133, 134, 143, 143, 144, 144, 166, 168, 174, 174, 257, 258, 258, 262, 262, 277, 278, 278, 282, 282, 292, 292], "frequencies_at_zone_boundary_cm-1": {"A": [11, 11, 11, 11, 22, 22, 32, 32, 32, 32, 50, 50, 50, 50, 50, 50, 50, 50, 56, 56, 57, 57, 57, 57, 64, 64, 64, 64, 66, 66, 66, 66, 70, 70, 70, 70, 88, 88, 92, 92, 94, 94, 94, 94, 103, 103, 103, 103, 115, 115, 116, 116, 118, 118, 122, 122, 122, 122, 125, 125, 125, 125, 134, 134, 143, 143, 143, 143, 167, 167, 174, 174, 259, 259, 260, 260, 277, 277, 280, 280, 280, 280, 292, 292], "M": [25, 28, 33, 34, 36, 41, 43, 43, 43, 46, 47, 47, 51, 52, 52, 53, 56, 56, 56, 57, 57, 58, 61, 62, 64, 64, 64, 65, 66, 66, 69, 72, 72, 73, 75, 77, 89, 90, 91, 92, 92, 94, 94, 95, 98, 100, 101, 102, 114, 115, 115, 115, 117, 120, 122, 122, 122, 123, 123, 123, 124, 124, 130, 130, 143, 144, 148, 150, 164, 165, 171, 171, 248, 252, 256, 259, 259, 268, 277, 279, 281, 281, 285, 293], "L": [29, 29, 30, 30, 40, 40, 42, 42, 44, 44, 48, 48, 52, 52, 53, 53, 54, 54, 57, 57, 59, 59, 61, 61, 64, 64, 64, 64, 67, 67, 68, 68, 74, 74, 75, 75, 89, 89, 91, 91, 93, 93, 95, 95, 99, 99, 102, 102, 115, 115, 115, 115, 118, 118, 122, 122, 123, 123, 123, 123, 124, 124, 130, 130, 143, 143, 149, 149, 164, 164, 171, 171, 250, 250, 258, 258, 263, 263, 278, 278, 281, 281, 289, 289]}, "dispersion_cm-1": {"(ζ, 0, 0)": {"ζ = 0": [0, 0, 0, 21, 21, 23, 23, 34, 37, 37, 48, 48, 49, 50, 50, 50, 52, 52, 53, 55, 55, 56, 58, 61, 63, 63, 64, 64, 64, 64, 66, 66, 67, 70, 72, 79, 88, 88, 92, 92, 93, 93, 96, 96, 101, 101, 104, 104, 114, 115, 117, 117, 118, 118, 122, 122, 122, 122, 125, 125, 125, 125, 133, 134, 143, 143, 144, 144, 165, 168, 174, 174, 257, 258, 258, 262, 262, 277, 277, 278, 282, 290, 292, 292], "ζ = 1/4*": [16, 18, 28, 28, 29, 33, 37, 39, 42, 44, 46, 47, 48, 51, 52, 53, 53, 54, 54, 54, 55, 57, 57, 59, 61, 64, 65, 66, 66, 68, 68, 69, 70, 71, 72, 78, 89, 90, 90, 91, 92, 93, 95, 96, 100, 101, 102, 103, 114, 115, 116, 116, 117, 119, 122, 122, 122, 123, 124, 124, 124, 125, 131, 132, 143, 144, 146, 147, 165, 167, 172, 173, 252, 257, 259, 260, 261, 269, 277, 280, 281, 286, 287, 292], "ζ = 1/2": [25, 28, 33, 34, 36, 41, 43, 43, 43, 46, 47, 47, 51, 52, 52, 53, 56, 56, 56, 57, 57, 58, 61, 62, 64, 64, 64, 65, 66, 66, 69, 72, 72, 73, 75, 77, 89, 90, 91, 92, 92, 94, 94, 95, 98, 100, 101, 102, 114, 115, 115, 115, 117, 120, 122, 122, 122, 123, 123, 123, 124, 124, 130, 130, 143, 144, 148, 150, 164, 165, 171, 171, 248, 252, 256, 259, 259, 268, 277, 279, 281, 281, 285, 293]}, "(ζ, ζ, 0)": {"ζ = 0": [0, 0, 0, 21, 21, 23, 23, 34, 37, 37, 48, 48, 49, 50, 50, 50, 52, 52, 53, 55, 55, 56, 58, 61, 63, 63, 64, 64, 64, 64, 66, 66, 67, 70, 72, 79, 88, 88, 92, 92, 93, 93, 96, 96, 101, 101, 104, 104, 114, 115, 117, 117, 118, 118, 122, 122, 122, 122, 125, 125, 125, 125, 133, 134, 143, 143, 144, 144, 165, 168, 174, 174, 257, 258, 258, 262, 262, 277, 277, 278, 282, 290, 292, 292], "ζ = 1/3*": [31, 31, 36, 41, 42, 42, 42, 45, 45, 47, 47, 47, 47, 49, 50, 55, 56, 56, 57, 57, 57, 59, 62, 62, 64, 64, 65, 66, 66, 66, 72, 72, 72, 73, 74, 74, 89, 89, 92, 92, 92, 93, 93, 97, 99, 100, 100, 101, 115, 115, 116, 116, 116, 118, 121, 122, 123, 123, 123, 124, 124, 124, 129, 129, 143, 146, 149, 149, 164, 164, 170, 170, 249, 249, 258, 259, 259, 266, 280, 281, 281, 282, 283, 287], "ζ = 1/2": [25, 28, 33, 34, 36, 41, 43, 43, 43, 46, 47, 47, 51, 52, 52, 53, 56, 56, 56, 57, 57, 58, 61, 62, 64, 64, 64, 65, 66, 66, 69, 72, 72, 73, 75, 77, 89, 90, 91, 92, 92, 94, 94, 95, 98, 100, 101, 102, 114, 115, 115, 115, 117, 120, 122, 122, 122, 123, 123, 123, 124, 124, 130, 130, 143, 144, 148, 150, 164, 165, 171, 171, 248, 252, 256, 259, 259, 268, 277, 279, 281, 281, 285, 293]}, "(0, 0, ζ)": {"ζ = 0": [0, 0, 0, 21, 21, 23, 23, 34, 37, 37, 48, 48, 49, 50, 50, 50, 52, 52, 53, 55, 55, 56, 61, 63, 63, 64, 64, 64, 64, 64, 66, 66, 67, 70, 72, 72, 88, 88, 92, 92, 93, 93, 96, 96, 101, 101, 104, 104, 114, 115, 117, 117, 118, 118, 122, 122, 122, 122, 125, 125, 125, 125, 133, 134, 143, 143, 144, 144, 166, 168, 174, 174, 258, 258, 262, 262, 274, 277, 277, 278, 282, 282, 292, 292], "ζ = 1/4*": [6, 6, 11, 17, 17, 28, 28, 30, 36, 36, 49, 49, 49, 50, 50, 50, 50, 52, 55, 55, 56, 56, 60, 60, 63, 64, 64, 64, 65, 65, 67, 68, 68, 69, 72, 72, 88, 88, 92, 93, 93, 93, 95, 95, 102, 102, 103, 104, 115, 115, 116, 116, 118, 118, 122, 122, 122, 122, 125, 125, 125, 125, 133, 134, 143, 143, 144, 144, 167, 168, 174, 174, 258, 258, 261, 261, 275, 277, 278, 278, 281, 281, 292, 292], "ζ = 1/2": [11, 11, 11, 11, 22, 22, 32, 32, 32, 32, 50, 50, 50, 50, 50, 50, 50, 50, 56, 56, 57, 57, 57, 57, 64, 64, 64, 64, 66, 66, 66, 66, 70, 70, 70, 70, 88, 88, 92, 92, 94, 94, 94, 94, 103, 103, 103, 103, 115, 115, 116, 116, 118, 118, 122, 122, 122, 122, 125, 125, 125, 125, 134, 134, 143, 143, 143, 143, 167, 167, 174, 174, 259, 259, 260, 260, 277, 277, 280, 280, 280, 280, 292, 292]}}, "density_of_states": {"bin_width_cm-1": 20, "percent_of_modes": [1, 7, 20, 15, 10, 11, 12, 5, 5, 0, 0, 0, 5, 4, 5]}, "mean_frequency_cm-1": 113, "mean_frequency_by_element_cm-1": {"Cs": 55, "Cr": 230, "Br": 106}, "debye_temperature_of_the_mean_frequency_K": 217, "widest_gap_cm-1": 74, "branch_groups": [{"branches": 36, "range_cm-1": [0, 79], "kinetic_energy_percent": {"Br": 49, "Cs": 48}}, {"branches": 12, "range_cm-1": [88, 104], "kinetic_energy_percent": {"Br": 93}}, {"branches": 16, "range_cm-1": [114, 134], "kinetic_energy_percent": {"Br": 93}}, {"branches": 4, "range_cm-1": [143, 150], "kinetic_energy_percent": {"Br": 97}}, {"branches": 4, "range_cm-1": [164, 174], "kinetic_energy_percent": {"Br": 95}}, {"branches": 12, "range_cm-1": [248, 293], "kinetic_energy_percent": {"Cr": 78, "Br": 22}}], "zero_point_energy_meV_per_atom": 21.0, "vibrational_free_energy_meV_per_atom": {"50 K": 19, "100 K": 11, "200 K": -19, "298 K": -61, "600 K": -233, "1000 K": -521}, "vibrational_entropy_J_per_K_mol_atoms": {"50 K": 9.4, "100 K": 21.0, "200 K": 36.0, "298 K": 45.5, "600 K": 62.6, "1000 K": 75.3}, "isochoric_heat_capacity_J_per_K_mol_atoms": {"50 K": 13.2, "100 K": 19.6, "200 K": 23.2, "298 K": 24.1, "600 K": 24.7, "1000 K": 24.9}, "isochoric_specific_heat_at_298_K_J_per_g_K": 0.276, "mean_on_site_force_constant_N_per_m": {"Cs": 26, "Cr": 182, "Br": 66}, "rms_displacement_along_one_axis_at_298_K_Å": {"Cs": 0.161, "Cr": 0.125, "Br": 0.148}, "rms_displacement_along_one_axis_at_0_K_Å": {"Cs": 0.05, "Cr": 0.046, "Br": 0.051}, "rms_displacement_by_axis_at_298_K_Å": {"Cs": {"c": 0.168, "perpendicular to c": 0.157}, "Cr": {"c": 0.129, "perpendicular to c": 0.123}, "Br": {"c": 0.151, "perpendicular to c": 0.146}}}, "structure": {"cell": {"a": 7.481, "c": 18.653}, "sites": [["Cs", "2b", 0, 0, 0.25], ["Cs", "4f", "1/3", "2/3", 0.076], ["Cr", "4f", "1/3", "2/3", 0.6605], ["Br", "6h", 0.5124, 0.0248, 0.25], ["Br", "12k", 0.174, 0.348, 0.5895]], "relaxed_in": "r²SCAN+U+rVV10 (U = 1 eV on Cr)", "starting_structure": "a measured one from the Crystallography Open Database"}, "ground_state": {"method": "r²SCAN+U+rVV10", "program": "dft", "energy_above_hull_meV_per_atom": 0, "magnetic_order": "antiferromagnetic"}, "notes_on_the_results": {"notes": ["The optical frequencies at Γ are without the shift of the longitudinal modes, which takes none above the highest.", "The zone's boundary is listed only where a wave doubles the cell. The softest mode there has 59% of its kinetic energy on Br and 33% on Cs, and moves the atoms mostly perpendicular to c.", "The forces are those of its calculated antiferromagnetic order at 0 K."]}, "run_times": {"this_property": ["r²SCAN+U+rVV10 single point, 110 runs (spin-polarised): from 76 s (56 atoms, 32 k-points) to 7.2 min (112 atoms, 16 k-points) on 16 vCPUs (AMD EPYC), summing to 7.2 h.", "PBEsol+U single point, 2 runs (56 atoms, spin-polarised): 14 s (6 k-points) and 40 s (30 k-points) on 16 vCPUs (AMD EPYC).", "PBEsol+U relaxation (56 atoms, 6 k-points, spin-polarised, 5 steps): 27 s on 16 vCPUs (AMD EPYC).", "PBEsol+U single point with band energies, 2 runs (56 atoms, 30 k-points, spin-polarised): 70 s (bands at 17 k-points) and 72 s (bands at 28 k-points) on 16 vCPUs (AMD EPYC).", "PBEsol+U DFPT permittivity and Born charges with their ground state (56 atoms, 12 k-points, further k-points of its own for the field's response, spin-polarised): 2.5 min on 16 vCPUs (AMD EPYC).", "phonopy, phonon spectrum and thermal properties from given force constants (28 atoms): 5 s on 4 vCPUs (AMD EPYC).", "phonopy, phonon density of states from given force constants (28 atoms): 2 s on 4 vCPUs (AMD EPYC).", "phonopy, phonon dispersion from given force constants (28 atoms): 1 s on 4 vCPUs (AMD EPYC).", "Together these used 117 vCPU-hours."]}}